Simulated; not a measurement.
{"formula": "Ca8Au2Ga", "space_group": "Cm", "property": "orbital make-up of the electronic states", "method": {"name": "r²SCAN, with Löwdin's projections of the states", "program": "our DFT code", "known_error": "In our tests on 61 crystals, our DFT code and VASP agreed within 0.05 eV on a centre and 1 point on a share nine times in ten, but another choice of orbitals often changes a share by 10 to 60% of itself, and typically moves a centre by 0.1 eV, or by 0.3 for an early metal's d and 0.7 for a metal's p."}, "notes": ["Our DFT code projects the states on free atoms' orbitals, made orthogonal by Löwdin's method, and our own script averages over energy, so counts and shares are approximate.", "A shell's centre is the mean energy of the middle 80% of its filled states, over all its element's atoms, and its marks are the means around their 10% and 90% points. Its count includes its share of the bonds, so a formally empty shell has one too.", "Energies are from the Fermi level, and states are counted down to −12 eV, or −17 for Ga 4s and Ga 4p. A shell may have gaps between its marks, so its centre is a mean and needn't be a level. Weight in a distant band can pull a mark far out, and the centre too.", "Densities of states are of both spins, and are converged to about 5%, except beside narrow peaks and in dips. Those at the Fermi level are averaged over about 0.1 eV, so beside a steep edge they take in its tail.", "The rest of the states lies in shells that aren't named, such as most elements' outer s, or in no orbital, as between the atoms. Most metals' empty p shells aren't projected on, so their neighbours' counts and shares take in part of that weight.", "The empty d shell of Ca is projected on for the shares, and not for the counts.", "The d shell of Ca is wide enough to take in part of the neighbours' states, so its weight at the Fermi level can be too high.", "These states are calculated without spin–orbit coupling, which would split Au 5d."], "structure": {"cell": {"a": 9.241, "b": 13.522, "c": 5.814, "beta": 105.12}, "sites": [["Ca", "2a", 0, 0, 0], ["Ca", "2a", 0.2676, 0, 0.6244], ["Ca", "4b", 0.1312, 0.267, 0.8099], ["Ca", "4b", 0.3301, 0.3694, 0.3914], ["Ca", "4b", 0.4371, 0.1303, 0.2149], ["Au", "4b", 0.1355, 0.1843, 0.3125], ["Ga", "2a", 0.632, 0, 0.8967]], "relaxed_in": "r²SCAN", "starting_structure": "a calculated one from the Alexandria database"}, "values": {"filled_shells": {"Au 5d": {"electrons_per_atom": 9.8, "centre_eV": -4.91, "lower_mark_eV": -5.1, "upper_mark_eV": -4.7}, "Ga 4s": {"electrons_per_atom": 1.7, "centre_eV": -5.62, "lower_mark_eV": -6.1, "upper_mark_eV": -2.8}, "Ga 4p": {"electrons_per_atom": 3.7, "centre_eV": -1.12, "lower_mark_eV": -2.2, "upper_mark_eV": -0.3}}, "states_at_the_fermi_level_per_eV_per_atom": 0.56, "mean_states_per_eV_per_atom_in_ranges_from_the_fermi_level": {"−1.5 to 0 eV": 0.57, "−0.3 to 0 eV": 0.62, "0 to 0.3 eV": 0.61, "0 to 1.5 eV": 1.0}, "shares_at_the_fermi_level_percent": {"Ca 3d": 57, "Ga 4p": 12, "Au 5d": 1, "the rest": 30}, "states_at_the_fermi_level_per_eV_per_atom_of_its_element": {"Ca 3d": 0.44, "Au 5d": 0.026, "Ga 4s": 0.017, "Ga 4p": 0.73}}, "ground_state": {"method": "r²SCAN", "program": "our DFT code", "energy_above_hull_meV_per_atom": 80, "magnetic_order": "none"}, "notes_on_the_results": {"notes": ["Within 1.5 eV of the Fermi level the density of states, per eV and atom and averaged over about 0.1 eV, is highest (1.32) at +1.10 eV. Within 1.5 eV of the Fermi level it is lowest (0.32) at the lower end of that range."]}, "run_times": {"this_property": ["Our DFT code, r²SCAN single point with density of states, 2 runs (11 atoms, 175 k-points, 972-point k-mesh for the density of states): 94 to 98 s each on 16 vCPUs (AMD EPYC).", "Of these, the runs added for the analysis of the shells (methods run: r²SCAN) used 26 vCPU-minutes.", "Of these, the runs added for the analysis of the Fermi level (methods run: r²SCAN) used 25 vCPU-minutes.", "A calculation may also rest on runs that weren't added for it."]}}